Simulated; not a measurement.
{"formula": "Nb2BN", "space_group": "Cmcm", "property": "Raman spectrum", "method": {"name": "harmonic modes at Γ, from force constants by perturbation theory in r²SCAN", "program": "The DFT code, with our own scripts for the modes and their symmetries", "known_error": "In our tests on 8 metals, half of 23 measured Raman lines were met within 2.1%, but three were 13 to 15% off."}, "notes": ["Only a few kinds of bond are examined in naming a mode's motion, so it may also stretch others.", "The lines' areas aren't calculated.", "The k-points can move a metal's low modes far: in our tests a denser mesh raised one by half in one metal, and made a large imaginary one real in another."], "caution": "Some of these results are doubtful; see the notes after them.", "values": {"lines_allowed_by_symmetry": 12, "strongest_line_cm-1": null, "strongest_line_percent_of_area": null, "strongest_line_efficiency_1e-9_per_cm_per_sr": null, "total_efficiency_1e-9_per_cm_per_sr": null, "lines": [{"frequency_cm-1": 148, "symmetry": "B3g", "kinetic_energy_and_motion": "Nb 93%"}, {"frequency_cm-1": 150, "symmetry": "B1g", "kinetic_energy_and_motion": "Nb 93%"}, {"frequency_cm-1": 205, "symmetry": "Ag", "kinetic_energy_and_motion": "Nb 100%"}, {"frequency_cm-1": 230, "symmetry": "B3g", "kinetic_energy_and_motion": "Nb 99%"}, {"frequency_cm-1": 233, "symmetry": "B1g", "kinetic_energy_and_motion": "Nb 99%"}, {"frequency_cm-1": 296, "symmetry": "Ag", "kinetic_energy_and_motion": "Nb 97%"}, {"frequency_cm-1": 431, "symmetry": "B1g", "kinetic_energy_and_motion": "N 93%"}, {"frequency_cm-1": 443, "symmetry": "B3g", "kinetic_energy_and_motion": "N 94%"}, {"frequency_cm-1": 573, "symmetry": "Ag", "kinetic_energy_and_motion": "N 53%, B 45%"}, {"frequency_cm-1": 590, "symmetry": "B1g", "kinetic_energy_and_motion": "B 99%"}, {"frequency_cm-1": 601, "symmetry": "Ag", "kinetic_energy_and_motion": "B 55%, N 44%"}, {"frequency_cm-1": 709, "symmetry": "B3g", "kinetic_energy_and_motion": "B 99%; stretches B–B"}], "optical_modes_by_where_symmetry_allows_them": {"Raman": "4Ag + 4B1g + 4B3g", "infrared": "3B1u + 3B2u + 3B3u"}}, "structure": {"cell": {"a": 3.166, "b": 17.91, "c": 3.115}, "sites": [["Nb", "4c", 0, 0.073, 0.25], ["Nb", "4c", 0, 0.3187, 0.25], ["B", "4c", 0, 0.4728, 0.25], ["N", "4c", 0, 0.1944, 0.25]], "relaxed_in": "r²SCAN", "starting_structure": "a calculated one from the Open Quantum Materials Database"}, "ground_state": {"method": "r²SCAN", "program": "dft", "energy_above_hull_meV_per_atom": 33, "magnetic_order": "none"}, "notes_on_the_results": {"notes": ["In r²SCAN the crystal has no gap, so any laser would be in resonance.", "A separate calculation of its harmonic spectrum, by frozen waves, found no imaginary mode at its own wavevectors."]}, "run_times": {"this_property": ["r²SCAN DFPT Γ-point phonons with their ground state (8 atoms, 1,056 k-points): 7.9 min on 16 vCPUs (AMD EPYC)."]}}